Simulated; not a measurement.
{"capacitor": "A film of wurtzite Al₀.₈₆Sc₀.₁₄N (0001), 8 cation planes thick, at the polar bulk's lattice, between Co(0001) electrodes", "model": "It's a periodic stack at 0 K, which starts as one domain with abrupt, coherent interfaces, though the search may move their outermost anions. One slab of the electrode joins the film's top to the next image's bottom, which shorts the capacitor. The cell's area is 60.9 Å², each plane has 7 of the film's cations, and the electrodes are strained onto it. The alloy is one ordered arrangement, with the same composition in every layer, and its rarer cations in zigzag chains of neighbours across the film, so its gap can differ from a random alloy's. Unless a change is named, the film starts stoichiometric, in whole bilayers. Polarisation is counted from the flat, layered form's, so it points to the metal-polar face.", "method": "Plane-wave PAW DFT in VASP 6.6.1 at 520 eV, with 4 irreducible k-points, Gaussian smearing of 0.15 eV and collinear spin. For each face the learned potential PET-MAD proposed structures, from a basin-hopping search of the registry and the outermost atoms' places, at one orientation of the electrode. Where it found several low ones, they were ranked by three DFT steps each, in a film of 6 cation planes whose middle was held as in the bulk. The whole stack's atoms and its third cell vector were then relaxed in r²SCAN+rVV10, with PET-MAD proposing the steps. Every other method is a single point on that structure. A barrier is the distance from the Fermi level to the film's band edge, extrapolated to its outermost cations along the straight line of the electrostatic potential at its middle's atoms, whose slope is the field. In a polar (001) fluorite that line is fitted with a tail from each face, which falls to 31% a plane, so its field is the one that the middle would have without the faces' distortions. r²SCAN+rVV10's edges are those of a crystal that repeats the film's middle, on a Γ-centred mesh and without spin–orbit coupling. Each other method's edges are those, moved by its difference from r²SCAN+rVV10 in the bulk. r²SCAN+rVV10, PBEsol, LDA and RPBE, whose gaps are too small, are each self-consistent in the whole stack. The values with HSE06's edges keep r²SCAN+rVV10's potential and Fermi level in the stack. The polarisation is the Berry phase of the crystal that repeats the middle, and the displacement field adds the electrons' response to the film's field, by PBEsol's optical permittivity. A layer's offset is null where it lacks a fifth or more of the bulk's anions. A contact is a pair within 1.2 times the sum of its covalent radii, and isn't a bond where anions lie between two metals.", "known_errors": "These ideal interfaces miss our marks against measured ones, which are rough, oxidised and full of defects. Our 52 barriers with HSE06's edges are a mean of 0.6 eV (28%) off, counting three that we couldn't calculate as wholly wrong, and their changes between electrodes 0.47 eV (94%), with 71% of signs right. In GaN the Fermi level always came out too near the valence band, by up to 1.2 eV. In our own tests, HSE06 in the whole stack differed from its edges alone by a mean of 0.15 eV, and by up to 0.7 (25%). An electrode twice as thick moved two stacks' barriers by up to 0.07 eV (3%), and Quantum ESPRESSO matched VASP's PBEsol barriers to a mean of 0.01 eV (under 1%). The barriers' changes on switching also miss our mark. Eight are a mean of 0.7 eV (130%) from measured ones, which is worse than guessing no change. SrRuO₃'s screening length on BaTiO₃ is 2.1 and 3.4 times two measured ones. An electrode twice as thick moved two stacks' changes by 0.05 eV (14 and 10%). Faces of nearly the same energy can have very different barriers, and the search can miss a lower one. Between HfO₂, Hf₀.₅Zr₀.₅O₂ and ZrO₂ on one electrode, beyond the usual shift between those films, 30% of the barriers differed by over 0.25 eV (14% of their mean), and the worst by 2.5 eV, which can reverse the change on switching. So such a difference may come from the face that was found, and not from the film or electrode.", "numerical_checks": "The relaxation took 13 DFT points, and left a largest force of 0.022 eV/Å. A finer k-mesh moves PBEsol's barriers by up to 0.012 eV (0.4% of its gap), and the voltage across the film from 0.210 to 0.201 V (by 4%).", "the_film's_bulk": {"lattice": "stress-free", "atoms_in_its_cell": 28, "that_cell's_r²SCAN+rVV10_edges_A": [8.374, 8.395, 4.972], "angles_deg": [90.0, 90.0, 120.0], "gaps_eV": {"r²SCAN+rVV10": 3.91, "PBEsol": 3.4, "LDA": 3.35, "RPBE": 3.53, "TASK": 4.55, "HSE06": 4.85}, "the_polar_phase's_r²SCAN+rVV10_polarisation_across_the_film_uC_per_cm2": 123.4, "its_PBEsol_optical_permittivity": 5.12}, "the_electrodes": {"crystal": "hcp Co", "face": "Co(0001)", "r²SCAN+rVV10_bulk_a_b_c_A": [2.466, 2.466, 4.002], "principal_strains_to_fit_the_film_percent": [-1.7, -2.0], "atomic_planes": 6, "atoms_in_its_first_plane": {"Co": 12}}, "on_switching": {"about": "The downward state is the upward one inverted. Each polarity has its own lowest interfaces, so these include any change in their bonding or registry, which a real electrode may not follow. The effective screening length is ε₀ times the barrier's change over the displacement field's, and is negative where that bonding outweighs the imperfect screening.", "either_electrode": {"electron_barrier_with_the_polarisation_pointing_away_less_towards_it_eV": {"r²SCAN+rVV10": -0.19, "PBEsol": -0.21, "LDA": -0.19, "RPBE": -0.22, "the_methods_agree_in_sign": "yes", "PBEsol_on_a_finer_k-mesh": -0.2}, "r²SCAN+rVV10_effective_screening_length_A": -0.007}}, "polarised_upwards": {"outcome": "It stays polar, with 100% of the bulk's polarisation across its middle.", "between_the_outermost_cation_planes_A": 17.45, "barriers_at_the_bottom_and_top_eV": {"HSE06's edges on r²SCAN+rVV10's line-up": {"for_electrons": [2.14, 2.33], "for_holes": [2.7, 2.51]}, "r²SCAN+rVV10": {"for_electrons": [1.82, 2.01], "for_holes": [2.09, 1.9]}, "PBEsol": {"for_electrons": [1.58, 1.79], "for_holes": [1.81, 1.6]}, "LDA": {"for_electrons": [1.55, 1.74], "for_holes": [1.79, 1.6]}, "RPBE": {"for_electrons": [1.65, 1.87], "for_holes": [1.87, 1.65]}, "PBEsol_on_a_finer_k-mesh": {"for_electrons": [1.57, 1.77], "for_holes": [1.82, 1.62]}}, "upward_field_in_the_film_MV_per_cm": {"r²SCAN+rVV10": 1.1, "PBEsol": 1.2, "LDA": 1.1, "RPBE": 1.3}, "r²SCAN+rVV10_in_the_middle": {"upward_polarisation_of_its_structure_at_no_field_uC_per_cm2": 123.8, "upward_displacement_field_uC_per_cm2": 124.3, "strain_across_the_film_percent": 0.0}, "r²SCAN+rVV10_cation_planes_from_the_bottom": {"height_A": [0.0, 2.48, 4.97, 7.46, 9.95, 12.43, 14.91, 17.45], "cations'_offset_above_their_layer's_anions_A": [0.55, 0.55, 0.56, 0.56, 0.56, 0.56, 0.56, 0.61], "that_offset_in_the_bulk_A": [0.56, 0.56, 0.56, 0.56, 0.56, 0.56, 0.56, 0.56], "states_at_the_Fermi_level_per_eV_and_cation": [0.013, 0.0017, 0.00016, 3e-05, 8.2e-05, 0.00049, 0.0053, 0.024], "cations'_mean_Bader_charge_e": [2.31, 2.33, 2.33, 2.33, 2.33, 2.33, 2.33, 2.21]}, "r²SCAN+rVV10_interfaces": {"bottom": {"outermost_cations_to_the_electrode's_first_plane_A": 2.45, "that_plane's_buckling_A": 0.37, "outermost_non-metals'_heights_beyond_those_cations_A": {"N": [0.18, 0.5, 0.55, 0.56, 0.6, 0.73, 0.74]}, "contacts_from_the_film_to_the_electrode": [{"pair": "N–Co", "per_nm2": 19.7, "shortest_and_mean_A": [2.04, 2.16]}, {"pair": "Al–Co", "per_nm2": 16.4, "shortest_and_mean_A": [2.54, 2.73]}, {"pair": "Sc–Co", "per_nm2": 6.6, "shortest_and_mean_A": [2.66, 2.9]}], "Bader_charge_of_the_electrode's_nearer_half_e_per_nm2": 3.21, "outermost_non-metals'_mean_Bader_charges_e": {"N": -2.07}, "mean_moment_in_the_electrode's_first_plane_muB": 1.85, "search": "PET-MAD relaxed 192 structures, and DFT tried 4. In J/m² over the chosen one they had 0.00, 0.81, 0.87, 0.98 in r²SCAN+rVV10, roughly, and 0.00, 0.59, 0.63, 0.63 on PET-MAD."}, "top": {"outermost_cations_to_the_electrode's_first_plane_A": 2.4, "that_plane's_buckling_A": 0.36, "outermost_non-metals'_heights_beyond_those_cations_A": {"N": [-0.63, -0.63, -0.62, -0.61, -0.61, -0.61, -0.54]}, "contacts_from_the_film_to_the_electrode": [{"pair": "Sc–Co", "per_nm2": 11.5, "shortest_and_mean_A": [2.56, 3.24]}, {"pair": "Al–Co", "per_nm2": 26.3, "shortest_and_mean_A": [2.59, 2.77]}], "Bader_charge_of_the_electrode's_nearer_half_e_per_nm2": -4.93, "outermost_non-metals'_mean_Bader_charges_e": {"N": -2.31}, "mean_moment_in_the_electrode's_first_plane_muB": 1.73, "search": "PET-MAD relaxed 192 structures, and DFT tried 4. In J/m² over the chosen one they had 0.00, 0.02, 0.07, 0.29 in r²SCAN+rVV10, roughly, and 0.00, 0.02, 0.27, 0.27 on PET-MAD."}}, "r²SCAN+rVV10_structure": {"formula": "N56Sc8Al48Co72", "cell_A": [[8.374, 0.0, 0.0], [-4.201, 7.268, 0.0], [0.579, -1.08, 32.407]], "only_these_atoms_are_printed": "those from 0.7 Å inside the outermost cations' planes to 3.7 Å outside", "atoms_x_y_z_A": "Co 2.11 5.19 -2.65; Co 4.17 6.28 -2.55; Co 1.92 2.77 -2.53; Co -0.10 1.49 -2.50; Co 0.01 6.45 -2.49; Co 0.02 4.02 -2.45; Co 4.07 1.62 -2.44; Co -2.06 5.16 -2.42; Co 4.10 3.92 -2.37; Co 6.29 2.76 -2.35; Co 6.23 0.33 -2.32; Co 2.02 0.34 -2.28; N 3.59 5.36 -0.74; N 7.08 1.57 -0.73; N 1.20 3.49 -0.60; N 4.25 2.52 -0.56; N 0.75 6.64 -0.55; N -1.71 4.57 -0.50; N 2.01 0.42 -0.18; Sc 0.00 0.02 -0.09; Al 1.84 5.18 -0.01; Al -0.56 3.17 0.01; Al -1.03 6.25 0.02; Al 2.48 2.21 0.02; Al 5.38 1.13 0.02; Al 4.89 4.19 0.03; N -1.00 6.18 16.82; N 2.51 2.29 16.82; N 1.87 5.24 16.83; N -0.52 3.14 16.84; N 5.43 1.11 16.84; N 4.90 4.22 16.84; N 8.33 0.01 16.91; Al 1.25 3.55 17.43; Al 0.73 6.63 17.43; Al 3.65 5.53 17.43; Al -1.68 4.53 17.45; Al 4.28 2.52 17.45; Al 7.21 1.44 17.46; Sc 1.91 0.41 17.51; Co 1.91 5.30 19.71; Co 4.03 6.55 19.80; Co 4.03 4.09 19.81; Co 6.10 0.48 19.81; Co -0.19 4.09 19.82; Co 1.93 2.85 19.84; Co 6.11 2.88 19.85; Co -0.20 6.53 19.85; Co -0.15 1.68 19.88; Co 4.01 1.67 19.88; Co -2.26 5.32 19.88; Co 1.94 0.46 20.07"}}, "notes_on_the_results": {"doubts": ["In this stack, the bottom electrode's plane 1, counted from the film, slid over the next by 1.4 Å, out of its crystal's stacking."]}, "run_times": ["r²SCAN+rVV10 relaxation of the film's bulk crystal in VASP (28 atoms): 7,406 s on 32 vCPUs (AMD EPYC).", "r²SCAN+rVV10, PBEsol, LDA, RPBE, TASK band edges of the film's bulk crystal in VASP (28 atoms): 233 s on 32 vCPUs (AMD EPYC).", "HSE06 band edges of the film's bulk crystal in VASP (28 atoms): 884 s on 32 vCPUs (AMD EPYC).", "r²SCAN+rVV10 Berry phases and PBEsol optical permittivity of the film's bulk crystal in VASP (28 atoms): 1,209 s on 32 vCPUs (AMD EPYC).", "r²SCAN+rVV10 relaxation of an electrode's bulk crystal in VASP (2 atoms): 324 s on 16 vCPUs (AMD EPYC).", "search for an interface's structure with the learned potential PET-MAD, 2 runs (128 atoms): 568 to 968 s each on 32 vCPUs (AMD EPYC, Intel Xeon).", "first relaxation of a capacitor with the learned potential PET-MAD, 8 runs (156 to 184 atoms): 15 to 32 s each on 8 vCPUs (AMD EPYC, Intel Xeon).", "r²SCAN+rVV10 relaxation of a capacitor in VASP, with steps from PET-MAD, 10 runs (156 to 184 atoms): 7,902 to 21,787 s each on 32 vCPUs (AMD EPYC, Intel Xeon).", "r²SCAN+rVV10 single point of a capacitor in VASP, with Bader charges by critic2 (184 atoms): 7,088 s on 32 vCPUs (AMD EPYC).", "PBEsol, LDA, RPBE single points of a capacitor in VASP (184 atoms): 7,834 s on 32 vCPUs (Intel Xeon).", "PBEsol single point of a capacitor in VASP (184 atoms): 4,259 s on 32 vCPUs (Intel Xeon).", "single points of a capacitor in VASP, with no result: 6,200 s on 32 vCPUs (AMD EPYC).", "r²SCAN+rVV10 band edges and Berry phase of a crystal that repeats the film's middle in VASP (28 atoms): 97 s on 32 vCPUs (Intel Xeon)."]}